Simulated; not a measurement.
{"formula": "LaAl2", "space_group": "Fd-3m", "property": "the elastic constants, and the bulk, shear and Young's moduli", "method": {"name": "small strains, starting from the crystal as relaxed in LDA", "program": "our DFT code", "run_in": "LDA", "as_run": ["Our DFT code strained the relaxed crystal, in LDA."], "in_general": "The cell is strained slightly along each independent direction, its atoms are relaxed, and the elastic constants are read from the stresses, in the ground state's own method and magnetic order. The moduli are Hill's means for a dense polycrystal at 0 K. They say how a perfect crystal gives at first, and nothing of when it yields or breaks. Our DFT code, VASP or ABINIT gives the forces and stresses, and our own scripts fit the constants to them. Outside our DFT code they also relax the atoms, and they correct VASP's stress for its cutoff."}, "notes": ["Our DFT code strained the relaxed crystal, in LDA."], "values": {"bulk_modulus_in_GPa": 75, "shear_modulus_in_GPa": 47, "Young's_modulus_in_GPa": 117}, "structure": {"origin_choice": 2, "cell": {"a": 7.992}, "sites": [["La", "8a", 0.125, 0.125, 0.125], ["Al", "16d", 0.5, 0.5, 0.5]], "relaxed_in": "LDA", "starting_structure": "a calculated one from the Materials Project"}, "notes_on_the_results": {"notes": ["Elastic constants in GPa (atoms relaxed under strains of about 2%): C₁₁ = 150, C₁₂ = 36.8, C₄₄ = 41.9.", "A polycrystal, by Hill's mean: bulk modulus 74.7 GPa, shear modulus 47.3 GPa, Young's modulus 117 GPa, Poisson's ratio 0.24."]}, "run_times": {"this_calculation": ["Our DFT code, LDA relaxation in a fixed cell for the elastic constants, 2 runs (6 atoms, 12×12×12 k-mesh, 3 steps): 9 to 26 s each on 16 vCPUs (AMD EPYC)."]}}